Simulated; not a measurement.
{"formula": "YHAt2", "space_group": "P6_3/mmc", "property": "band gap", "method": {"name": "HSE06, without phonons or spin–orbit coupling, but for the values that name the coupling", "program": "dft", "known_error": "We have no test against measurement on compounds of At, and in our tests on ten ionic halides to which it gave 4 to 6 eV, HSE06 was 1.1 to 2.6 eV narrower than the measured band gap."}, "notes": ["HSE06's band edges were sought on its k-mesh, at points where the ground state's bands lie at or near their edges, and where its own levels pointed to a narrower gap. So a place that symmetry doesn't fix is usually taken from those bands, and is only rough.", "The change that spin–orbit coupling makes to the gap is from HSE06 made self-consistent with it.", "Coordinates of k are in the reciprocal axes of the conventional cell.", "The remaining notes are on the crystal's structure and ground state.", "Nearly all the compounds of At from which the hull is built are copies of like elements' compounds, so a missing competing phase is likelier than usual.", "Spin–orbit coupling, left out unless a result names it, is strong in At. In our r²SCAN tests it raised four astatides' formation energies by 0.2 eV per At atom, lowered KAtF₄'s by as much, and narrowed the astatides' gaps by up to 0.9 eV."], "structure": {"cell": {"a": 4.054, "c": 15.925}, "sites": [["Y", "2b", 0, 0, 0.25], ["H", "2c", "1/3", "2/3", 0.25], ["At", "4f", "1/3", "2/3", 0.6116]], "relaxed_in": "r²SCAN+rVV10", "starting_structure": "a guess, made by putting other elements into another crystal's structure, with its cell estimated from like compounds, by learned potentials and a fit to DFT's volumes"}, "values": {"band_gap_eV": 3.15, "gap_type": "indirect", "valence_top_at": "near k = (0.03, 0.01, 0)", "conduction_bottom_at": "near k = (0.21, 0, 0)", "least_direct_gap_eV": 3.45, "least_direct_gap_at": "Γ", "band_gap_with_spin_orbit_eV": 2.37, "least_direct_gap_with_spin_orbit_eV": 2.64}, "ground_state": {"method": "r²SCAN+rVV10", "program": "dft", "energy_above_hull_meV_per_atom": 0, "band_gap_eV": 2.75, "band_gap_with_spin_orbit_eV": 2.03, "magnetic_order": "none"}, "notes_on_the_results": {"notes": ["At their nearest, the two edges' k-points lie 0.30 Å⁻¹ apart."]}, "run_times": {"this_property": ["HSE06 single point with band energies, 2 runs (8 atoms, bands at 2 k-points): 43 s (72 k-points) and 55 s (32 k-points) on 16 vCPUs (Intel Xeon).", "HSE06+SOC single point with band energies (8 atoms, 32 k-points, bands at 2 k-points): 3.0 min on 16 vCPUs (Intel Xeon).", "Together these used 73 vCPU-minutes."]}}